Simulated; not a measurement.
{"formula": "CaAu4Al4", "space_group": "P4_2/nmc", "property": "Mössbauer parameters", "of": {"nucleus": "197Au"}, "method": {"name": "r²SCAN", "program": "dft", "known_error": "Those of linear gold(I) were 11 to 38% too small, and those of square-planar gold(III) up to 1.9 mm/s off, most of all where the measured one is near zero."}, "notes": ["Spin–orbit coupling is left out, which can move the gradients at and beside Au. In our tests it moved some heavy elements' by next to nothing, and Bi's in Bi₂Se₃ by over half.", "The line was fitted to shifts from −1.47 to +2.45 mm/s, so one outside that range may be further off."], "structure": {"origin_choice": 2, "cell": {"a": 6.324, "c": 8.654}, "sites": [["Ca", "2a", 0.75, 0.25, 0.75], ["Au", "8g", 0.25, 0.0297, 0.5559], ["Al", "8g", 0.25, 0.0167, 0.8539]], "relaxed_in": "r²SCAN", "starting_structure": "a calculated one from the Alexandria database"}, "values": {"sites": {"Au": {"isomer_shift_mm_per_s": null, "quadrupole_splitting_mm_per_s": -1.99, "Vzz_1e21_V_per_m2": -18.8, "asymmetry": 0.09, "Vzz_axis": "at 48° to its shortest bond (to Al)"}}}, "ground_state": {"method": "r²SCAN", "program": "dft", "energy_above_hull_meV_per_atom": 73, "magnetic_order": "none"}, "notes_on_the_results": {"notes": ["The parameters are for atoms at rest. Velocities are for the γ ray of 77.3 keV. The splitting has the sign of eQVzz, for the ground level's tabulated quadrupole moment Q of +547 mb (Stone, IAEA, INDC(NDS)-0833, 2021).", "At Au the isomer shift comes out as +4.65 mm/s.", "By Löwdin's projections in the DFT code, Au's d orbitals hold 9.61 electrons, and dxy + dx²−y² − (dxz + dyz)/2 − dz² is +0.08, with z along the axis of Vzz. These counts move charge from anions to cations, so they compare only between sites with like neighbours, and to about 0.03 electron. A positive imbalance makes Vzz more positive, but uneven p orbitals, which aren't counted, often outweigh it.", "The isomer shift is against a source in Pt, from the density at the nucleus by a straight line that is fitted to the measured shifts of 12 sites. It misses those by nearly a fifth of their range, so the shift isn't given as a value."]}, "run_times": {"this_property": ["r²SCAN single point with electric field gradients (18 atoms, 500 k-points): 84 s on 4 vCPUs (Intel Xeon).", "r²SCAN single point with electric field gradients on a coarser k-mesh as a check (18 atoms, 256 k-points): 53 s on 4 vCPUs (Intel Xeon).", "r²SCAN single point (18 atoms, 256 k-points): 25 s on 4 vCPUs (AMD EPYC).", "Together these used 11 vCPU-minutes."]}}